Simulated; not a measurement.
{"formula": "Ca2Fe2O5", "space_group": "Pnma", "property": "relaxed structure and ground state", "method": {"name": "r²SCANh", "program": "dft", "in_general": "The crystal is relaxed with density functional theory in a plane-wave PAW code, using r²SCANh, a hybrid of r²SCAN with a tenth of exact exchange, with spin. DFT starts from a learned potential's guess (PET-MAD or PET-OMat) where that lies near the starting structure, and from the starting structure too where the guess goes far. A few collinear magnetic orders are tried wherever a moment survives, and the relaxation keeps the starting symmetry unless such an order lowers it. All this is at 0 K, for perfectly ordered crystals, without zero-point energy, spin–orbit coupling, a Hubbard U or long-range dispersion forces. Here r²SCAN relaxes each crystal first and searches its magnetic orders. r²SCANh then relaxes it again on a coarser k-mesh, and its energy is corrected to the usual mesh by the change that r²SCAN shows between the two. That leaves an error of about 2 meV per atom in an insulator, and up to 20 in a metal. Where both functionals give a crystal no moments and a gap of over 0.15 eV, and r²SCAN shows that the coarser mesh displaces its structure, that is corrected in the same way."}, "structure": {"cell": {"a": 5.419, "b": 14.66, "c": 5.574}, "sites": [["Ca", "8d", 0.0251, 0.1081, 0.478], ["Fe", "4a", 0, 0, 0], ["Fe", "4c", 0.0538, 0.25, 0.9353], ["O", "4c", 0.3997, 0.25, 0.8722], ["O", "8d", 0.0276, 0.6406, 0.9252], ["O", "8d", 0.2318, 0.517, 0.268]], "relaxed_in": "r²SCANh", "starting_structure": "a measured one from the Crystallography Open Database", "before_relaxation": {"space_group": "Pnma", "cell": {"a": 5.425, "b": 14.784, "c": 5.593}, "sites": [["Ca", "8d", 0.0184, 0.1079, 0.4769], ["Fe", "4a", 0, 0, 0], ["Fe", "4c", 0.0538, 0.25, 0.9346], ["O", "4c", 0.4035, 0.25, 0.8797], ["O", "8d", 0.0267, 0.641, 0.9226], ["O", "8d", 0.2371, 0.5162, 0.2625]]}}, "values": {"volume_Å3_per_atom": 12.3, "density_g_per_cm3": 4.08, "formation_energy_eV_per_atom": -2.5, "band_gap_eV": 2.66, "least_direct_gap_eV": 2.76, "magnetic_order": "antiferromagnetic", "net_spin_moment_μB_per_formula_unit": 0.0, "largest_atomic_spin_moment_μB": 3.88}, "measured": ["Measured at 300 K: a = 5.425 Å, b = 14.784 Å and c = 5.593 Å (Kagomiya et al., Physical Chemistry Chemical Physics, 2017; COD 7229416). The relaxed volume is 1.3% smaller. In the measured cell, the relaxed fractional coordinates put every atom within 0.05 Å of its measured place."], "notes_on_the_results": {"notes": ["Relaxed Ca₂Fe₂O₅: space group Pnma, 36 atoms in the primitive cell, 12.30 Å³ per atom, 4.08 g/cm³", "Neighbours: Ca has 8 O (6 at 2.31 to 2.49 and 2 at 2.79 to 3.05 Å) and 2 Fe at 3.02 and 3.10 Å [1 more O at 3.37 Å]. Fe1 has 6 O (2 at 1.96, 2 at 1.97 and 2 at 2.11 Å) [FeO₆ octahedron, angles 87 to 93°]. Fe2 has 4 O (2 at 1.84 and 2 at 1.91 Å) [FeO₄ tetrahedron, angles 105 to 122°]. O1 has 2 Fe at 1.91 Å (127° apart) and 2 Ca at 2.34 Å. O2 has 2 Fe at 1.84 and 2.11 Å and 3 Ca (1 at 2.31, 1 at 2.49 and 1 at 3.05 Å). O3 has 2 Fe at 1.96 and 1.97 Å (163° apart) and 4 Ca (3 at 2.39 to 2.48 and 1 at 2.79 Å). The shortest Ca–Ca distance is 3.19 Å and Fe–Fe 3.41 Å.", "Formation energy: −2.500 eV per atom, from fcc Ca (space group Fm-3m), ferromagnetic bcc Fe (space group Im-3m) and O₂ molecules.", "Magnetism: antiferromagnetic, with no net moment. Spins are opposed in all of the Fe2–Fe2 pairs at 3.41 Å and in all of the Fe1–Fe2 pairs at 3.69 Å. The spins form alternating (120) layers, 2.2 Å apart. The pairs that O bridges at over 140° are Fe–O–Fe at 3.89 Å (163°), all opposed. The moments within atomic spheres, whose radii are about 0.4 of each atom's shortest bond and so grow with it, are Fe1 ±3.88, Fe2 ±3.65, O2 ±0.12 μB. r²SCAN searched the magnetic orders from 33 collinear starts, and its best with opposed spins was then relaxed in r²SCANh, as were parallel spins. In r²SCANh it lies 251 meV per Fe below them. In r²SCAN itself, the best order with opposed spins lies 304 meV per Fe below parallel spins.", "r²SCAN had relaxed the crystal to 12.33 Å³ per atom.", "Band gap (r²SCANh): 2.66 eV, indirect, from the zone-boundary point k = (0, 0, 0.5) to the zone-boundary point k = (0.5, 0, 0). The least direct gap is 2.76 eV, at the zone-boundary point k = (0, 0, 0.5). On this structure r²SCAN's gap is 1.26 eV, and its least direct gap is 1.35 eV. Here k is in the reciprocal axes of the conventional cell."]}, "run_times": {"this_calculation": ["The learned potential PET-OMat, first guess at the structure, which DFT may not use (36 atoms): 10 s on 4 vCPUs (AMD EPYC).", "r²SCAN single point, 4 runs (36 atoms): from 36 s (12 k-points, spin-polarised) to 89 s (18 k-points, spin-polarised) on 4 vCPUs, summing to 3.5 min.", "r²SCAN single point, 40 runs (spin-polarised): from 22 s to 3.3 min (both of those: 36 atoms, 50 k-points, light settings) on 16 vCPUs, summing to 56 min.", "r²SCAN relaxation, 3 runs (36 atoms, spin-polarised): from 2.6 min (24 k-points, 7 steps) to 11 min (100 k-points, 10 steps) on 16 vCPUs, summing to 18 min.", "r²SCANh single point, 4 runs (36 atoms, 12 k-points, spin-polarised): 3.1 to 5.4 min each on 16 vCPUs (AMD EPYC), summing to 16 min.", "PBEsol+U single point, 3 runs (36 atoms, 9 k-points, spin-polarised): 17 to 28 s each on 4 vCPUs (AMD EPYC), summing to 66 s.", "PBEsol+U search for the lowest filling of the orbitals (36 atoms, 9 k-points, spin-polarised, light settings): 74 s on 4 vCPUs (AMD EPYC).", "r²SCANh relaxation, 2 runs (36 atoms, 12 k-points, spin-polarised): 18 min (8 steps) and 26 min (5 steps) on 16 vCPUs (AMD EPYC).", "r²SCAN single point with band energies, 3 runs (36 atoms, 100 k-points, spin-polarised): from 73 s (bands at 64 k-points) to 87 s (bands at 15 k-points) on 16 vCPUs (AMD EPYC), summing to 4.0 min.", "r²SCANh single point with band energies (36 atoms, 18 k-points, bands at 2 k-points, spin-polarised): 11 min on 16 vCPUs (Intel Xeon).", "Together these used 40 vCPU-hours."]}}